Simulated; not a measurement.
{"material": "monolayer GeSe on Nb₂CS₂", "family": "contacts to monolayer semiconductors", "design": {"channel": "GeSe", "contact": "Nb2CS2", "face": null}, "system": "monolayer GeSe on Nb₂CS₂", "channel": "GeSe", "contact": "Nb₂CS₂", "contact_structure": "sulfur-ended MXene", "contact_face": "(0001)", "method": "One unstrained sheet on a slab of the contact, relaxed in r²SCAN+rVV10 by our DFT code, with 0.1 eV of Gaussian smearing, from a structure that the learned potential PET-MAD had chosen and relaxed. The free sheet's HSE06 band edges, with spin–orbit shifts from r²SCAN in VASP, are placed by the electrostatic potential at the sheet's innermost atoms. The values are the cells' weighted mean.", "check_against_measurements": {"summary": "Against published spectra of 18 monolayers on clean conductors (such as those of Bruix et al.), hole barriers were 0.20 eV off (root mean square, and 0.64 at worst), and the change from one channel to another 0.13 eV off, while three monolayer transistors' electron barriers (Xing et al. and Liu et al.) were 0.16 to 0.63 eV under the calculated ones. The change from one contact to another is much less sure: in those spectra it was 0.23 eV off, no better than predicting no change (0.20), and in devices, mostly of thicker flakes that were calculated as one sheet, it was 0.34 eV off against 0.42, a gain that rests on one laboratory's series, with only 5 of 14 large calculated changes measured at half their size or more. One more measured contact gave no result, as its relaxation didn't settle. A later comparison, with one spectrum each of MoSSe, WSSe, PtTe₂, phosphorene, arsenene and PbI₂ (such as that of Sakano et al.), was worse: their hole barriers were 0.38 eV off (0.73 for phosphorene), and a change of channel 0.41 eV, against 0.73 for predicting none. Beyond those, only the dichalcogenides of Mo and W, PtSe₂, InSe and GaSe were compared. The other properties, the metallic compounds and most of the other contacts weren't.", "properties": {"electron barrier": {"bar": "missed, with an error of 0.23 eV in a change of contact in spectra, against 0.20 for predicting no change, though it met the bar in devices and, over all the spectra, for a change of channel", "least_change_taken_as_resolved": "0.45 eV"}, "hole barrier": {"bar": "missed, with an error of 0.23 eV in a change of contact in spectra, against 0.20 for predicting no change, though it met the bar in devices and, over all the spectra, for a change of channel", "least_change_taken_as_resolved": "0.45 eV"}}, "failed": {"a barrier's change between two contacts, against spectra": "an error in a change of 0.23 eV, against a bar of 0.40 and 0.20 for predicting no change, though it beat that against devices"}}, "limits": "This is an ideal, clean and static contact to an undoped sheet, unlike a metal that is evaporated straight onto one. The free sheet's edges are moved rigidly, which leaves out the contact's screening of the gap and the mixing of their states. Barriers read from transistors can be far lower. Only pure Fe, Co and Ni have spin, and no charge density wave is looked for, though a contact's free top layer can relax into one. The sheet can shift one thin slab's work function by up to about 0.3 eV.", "definitions": "The electron barrier is the sheet's conduction edge less the Fermi level, and the hole barrier the Fermi level less its valence edge. The spacing is between the two facing planes of atoms. The work of separation parts the two without letting either relax.", "free_sheet": {"structure": "puckered", "lattice_A": [3.768, 4.628], "ionisation_energy_eV": 5.114, "electron_affinity_eV": 3.244}, "values": {"electron_barrier_eV": 1.801, "hole_barrier_eV": 0.069, "work_function_of_slab_underside_eV": 5.798, "vacuum_level_change_on_adding_sheet_eV": -0.663, "rigid_work_of_separation_J_per_m2": 0.399, "spacing_between_outer_planes_A": 3.103}, "cells": [{"contact_thickness": "2 layers", "contact_strains": [0.0291, -0.0293], "area_A2": 139.51, "weight": 1, "values": {"electron_barrier_eV": 1.801, "hole_barrier_eV": 0.069, "work_function_of_slab_underside_eV": 5.798, "vacuum_level_change_on_adding_sheet_eV": -0.663, "rigid_work_of_separation_J_per_m2": 0.399, "spacing_between_outer_planes_A": 3.103}, "largest_force_eV_per_A": 0.022, "structure_from_learned_potential": {"cell_A": [[3.768, 9.256, 0.0], [-11.305, 9.256, 0.0], [0.0, 0.0, 34.361]], "symbols": ["Ge", "Ge", "Se", "Se", "Ge", "Ge", "Se", "Se", "Ge", "Ge", "Se", "Se", "Ge", "Ge", "Se", "Se", "Ge", "Ge", "Se", "Se", "Ge", "Ge", "Se", "Se", "Ge", "Ge", "Se", "Se", "Ge", "Ge", "Se", "Se", "S", "S", "S", "S", "S", "S", "S", "S", "S", "S", "S", "S", "S", "S", "S", "Nb", "Nb", "Nb", "Nb", "Nb", "Nb", "Nb", "Nb", "Nb", "Nb", "Nb", "Nb", "Nb", "Nb", "Nb", "C", "C", "C", "C", "C", "C", "C", "C", "C", "C", "C", "C", "C", "C", "C", "Nb", "Nb", "Nb", "Nb", "Nb", "Nb", "Nb", "Nb", "Nb", "Nb", "Nb", "Nb", "Nb", "Nb", "Nb", "S", "S", "S", "S", "S", "S", "S", "S", "S", "S", "S", "S", "S", "S", "S", "S", "S", "S", "S", "S", "S", "S", "S", "S", "S", "S", "S", "S", "S", "S", "Nb", "Nb", "Nb", "Nb", "Nb", "Nb", "Nb", "Nb", "Nb", "Nb", "Nb", "Nb", "Nb", "Nb", "Nb", "C", "C", "C", "C", "C", "C", "C", "C", "C", "C", "C", "C", "C", "C", "C", "Nb", "Nb", "Nb", "Nb", "Nb", "Nb", "Nb", "Nb", "Nb", "Nb", "Nb", "Nb", "Nb", "Nb", "Nb", "S", "S", "S", "S", "S", "S", "S", "S", "S", "S", "S", "S", "S", "S", "S"], "positions_A": [[-12.284, 21.334, 24.72], [-10.4, 23.676, 27.353], [-12.28, 21.946, 27.194], [-10.396, 24.222, 24.888], [-12.277, 25.976, 24.735], [-10.389, 28.291, 27.36], [-12.276, 26.565, 27.206], [-10.389, 28.844, 24.898], [-8.513, 16.686, 24.711], [-6.634, 19.047, 27.347], [-8.509, 17.312, 27.181], [-6.629, 19.617, 24.886], [-8.515, 21.36, 24.739], [-6.622, 23.668, 27.361], [-8.512, 21.944, 27.213], [-6.622, 24.205, 24.895], [-8.51, 25.942, 24.719], [-6.626, 28.292, 27.347], [-8.505, 26.559, 27.186], [-6.621, 28.87, 24.888], [-4.744, 12.056, 24.708], [-2.863, 14.414, 27.341], [-4.738, 12.678, 27.178], [-2.856, 14.99, 24.881], [-4.748, 16.722, 24.731], [-2.856, 19.046, 27.354], [-4.744, 17.322, 27.204], [-2.858, 19.586, 24.888], [-4.74, 21.337, 24.735], [-2.851, 23.661, 27.359], [-4.736, 21.932, 27.205], [-2.85, 24.226, 24.9], [-0.079, -0.056, 21.555], [-10.126, 12.289, 21.565], [-2.085, 2.415, 21.56], [-8.864, 15.372, 21.56], [-0.831, 5.5, 21.565], [-4.1, 4.883, 21.559], [0.43, 8.58, 21.559], [-2.838, 7.967, 21.565], [-6.107, 7.353, 21.561], [-1.578, 11.052, 21.559], [-4.847, 10.436, 21.563], [-8.119, 9.819, 21.562], [-3.593, 13.517, 21.556], [-6.856, 12.9, 21.563], [-5.6, 15.987, 21.558], [-9.596, 8.605, 19.936], [-8.339, 11.689, 19.94], [-0.299, 1.816, 19.938], [-7.082, 14.771, 19.938], [0.954, 4.902, 19.94], [-2.311, 4.287, 19.938], [2.213, 7.986, 19.933], [-1.053, 7.369, 19.939], [-4.319, 6.753, 19.939], [0.204, 10.452, 19.937], [-3.064, 9.836, 19.939], [-6.331, 9.223, 19.939], [-1.807, 12.924, 19.934], [-5.073, 12.305, 19.936], [-3.816, 15.39, 19.937], [-9.835, 10.464, 18.75], [-8.579, 13.549, 18.752], [-0.54, 3.677, 18.752], [-7.322, 16.632, 18.75], [0.716, 6.76, 18.751], [-2.55, 6.145, 18.751], [1.974, 9.847, 18.75], [-1.293, 9.229, 18.752], [-4.56, 8.613, 18.752], [-0.036, 12.314, 18.751], [-3.303, 11.696, 18.751], [-6.57, 11.08, 18.751], [-5.815, 5.528, 18.75], [-5.312, 14.166, 18.751], [-7.825, 7.995, 18.751], [-0.025, -0.019, 17.565], [-10.073, 12.323, 17.566], [-2.034, 2.45, 17.566], [-8.818, 15.407, 17.565], [-0.779, 5.535, 17.566], [-4.045, 4.918, 17.566], [0.478, 8.619, 17.565], [-2.788, 8.003, 17.566], [-6.054, 7.387, 17.566], [-1.532, 11.088, 17.566], [-4.798, 10.471, 17.566], [-8.064, 9.854, 17.566], [-3.542, 13.556, 17.565], [-6.808, 12.939, 17.565], [-5.552, 16.024, 17.566], [-9.546, 8.639, 15.944], [-8.29, 11.724, 15.944], [-0.251, 1.851, 15.944], [-7.034, 14.809, 15.944], [1.005, 4.936, 15.944], [-2.261, 4.319, 15.944], [2.261, 8.022, 15.944], [-1.005, 7.405, 15.944], [-4.271, 6.788, 15.944], [0.251, 10.49, 15.944], [-3.015, 9.873, 15.944], [-6.28, 9.256, 15.944], [-1.758, 12.958, 15.944], [-5.024, 12.341, 15.944], [-3.768, 15.426, 15.944], [0.0, 0.0, 12.626], [-10.049, 12.341, 12.626], [-2.01, 2.468, 12.626], [-8.793, 15.426, 12.626], [-0.754, 5.553, 12.626], [-4.02, 4.936, 12.626], [0.502, 8.639, 12.626], [-2.763, 8.022, 12.626], [-6.029, 7.405, 12.626], [-1.507, 11.107, 12.626], [-4.773, 10.49, 12.626], [-8.039, 9.873, 12.626], [-3.517, 13.575, 12.626], [-6.783, 12.958, 12.626], [-5.527, 16.043, 12.626], [-9.546, 8.639, 11.001], [-8.29, 11.724, 11.001], [-0.251, 1.851, 11.001], [-7.034, 14.809, 11.001], [1.005, 4.936, 11.001], [-2.261, 4.319, 11.001], [2.261, 8.022, 11.001], [-1.005, 7.405, 11.001], [-4.271, 6.788, 11.001], [0.251, 10.49, 11.001], [-3.015, 9.873, 11.001], [-6.28, 9.256, 11.001], [-1.758, 12.958, 11.001], [-5.024, 12.341, 11.001], [-3.768, 15.426, 11.001], [-9.798, 10.49, 9.81], [-8.542, 13.575, 9.81], [-0.502, 3.702, 9.81], [-7.285, 16.66, 9.81], [0.754, 6.788, 9.81], [-2.512, 6.17, 9.81], [2.01, 9.873, 9.81], [-1.256, 9.256, 9.81], [-4.522, 8.639, 9.81], [0.0, 12.341, 9.81], [-3.266, 11.724, 9.81], [-6.532, 11.107, 9.81], [-5.778, 5.553, 9.81], [-5.276, 14.192, 9.81], [-7.788, 8.022, 9.81], [0.0, 0.0, 8.626], [-10.049, 12.341, 8.626], [-2.01, 2.468, 8.626], [-8.793, 15.426, 8.626], [-0.754, 5.553, 8.626], [-4.02, 4.936, 8.626], [0.502, 8.639, 8.626], [-2.763, 8.022, 8.626], [-6.029, 7.405, 8.626], [-1.507, 11.107, 8.626], [-4.773, 10.49, 8.626], [-8.039, 9.873, 8.626], [-3.517, 13.575, 8.626], [-6.783, 12.958, 8.626], [-5.527, 16.043, 8.626], [-9.546, 8.639, 7.0], [-8.29, 11.724, 7.0], [-0.251, 1.851, 7.0], [-7.034, 14.809, 7.0], [1.005, 4.936, 7.0], [-2.261, 4.319, 7.0], [2.261, 8.022, 7.0], [-1.005, 7.405, 7.0], [-4.271, 6.788, 7.0], [0.251, 10.49, 7.0], [-3.015, 9.873, 7.0], [-6.28, 9.256, 7.0], [-1.758, 12.958, 7.0], [-5.024, 12.341, 7.0], [-3.768, 15.426, 7.0]]}, "structure_after_dft": {"cell_A": [[3.768, 9.256, 0.0], [-11.305, 9.256, 0.0], [0.0, 0.0, 34.361]], "symbols": ["Ge", "Ge", "Se", "Se", "Ge", "Ge", "Se", "Se", "Ge", "Ge", "Se", "Se", "Ge", "Ge", "Se", "Se", "Ge", "Ge", "Se", "Se", "Ge", "Ge", "Se", "Se", "Ge", "Ge", "Se", "Se", "Ge", "Ge", "Se", "Se", "S", "S", "S", "S", "S", "S", "S", "S", "S", "S", "S", "S", "S", "S", "S", "Nb", "Nb", "Nb", "Nb", "Nb", "Nb", "Nb", "Nb", "Nb", "Nb", "Nb", "Nb", "Nb", "Nb", "Nb", "C", "C", "C", "C", "C", "C", "C", "C", "C", "C", "C", "C", "C", "C", "C", "Nb", "Nb", "Nb", "Nb", "Nb", "Nb", "Nb", "Nb", "Nb", "Nb", "Nb", "Nb", "Nb", "Nb", "Nb", "S", "S", "S", "S", "S", "S", "S", "S", "S", "S", "S", "S", "S", "S", "S", "S", "S", "S", "S", "S", "S", "S", "S", "S", "S", "S", "S", "S", "S", "S", "Nb", "Nb", "Nb", "Nb", "Nb", "Nb", "Nb", "Nb", "Nb", "Nb", "Nb", "Nb", "Nb", "Nb", "Nb", "C", "C", "C", "C", "C", "C", "C", "C", "C", "C", "C", "C", "C", "C", "C", "Nb", "Nb", "Nb", "Nb", "Nb", "Nb", "Nb", "Nb", "Nb", "Nb", "Nb", "Nb", "Nb", "Nb", "Nb", "S", "S", "S", "S", "S", "S", "S", "S", "S", "S", "S", "S", "S", "S", "S"], "positions_A": [[-12.261, 21.36, 24.494], [-10.367, 23.687, 27.114], [-12.252, 21.97, 26.979], [-10.36, 24.253, 24.653], [-12.239, 26.008, 24.519], [-10.36, 28.313, 27.124], [-12.243, 26.58, 27.006], [-10.366, 28.866, 24.664], [-8.492, 16.717, 24.482], [-6.601, 19.066, 27.102], [-8.481, 17.345, 26.963], [-6.588, 19.64, 24.642], [-8.478, 21.382, 24.517], [-6.593, 23.681, 27.131], [-8.48, 21.955, 27.006], [-6.597, 24.231, 24.67], [-8.474, 25.976, 24.49], [-6.599, 28.324, 27.1], [-8.473, 26.59, 26.97], [-6.594, 28.896, 24.643], [-4.717, 12.082, 24.478], [-2.833, 14.441, 27.096], [-4.709, 12.714, 26.957], [-2.822, 15.019, 24.638], [-4.719, 16.747, 24.508], [-2.827, 19.053, 27.128], [-4.715, 17.334, 26.996], [-2.827, 19.608, 24.667], [-4.7, 21.366, 24.51], [-2.826, 23.692, 27.111], [-4.704, 21.955, 26.993], [-2.829, 24.254, 24.653], [-0.063, -0.048, 21.47], [-10.108, 12.302, 21.479], [-2.068, 2.429, 21.467], [-8.843, 15.384, 21.471], [-0.814, 5.511, 21.478], [-4.085, 4.89, 21.473], [0.45, 8.591, 21.475], [-2.819, 7.98, 21.482], [-6.09, 7.366, 21.473], [-1.557, 11.065, 21.466], [-4.827, 10.448, 21.476], [-8.104, 9.829, 21.477], [-3.574, 13.526, 21.471], [-6.835, 12.913, 21.48], [-5.58, 16.002, 21.464], [-9.579, 8.621, 19.846], [-8.322, 11.702, 19.852], [-0.282, 1.828, 19.85], [-7.064, 14.781, 19.846], [0.972, 4.915, 19.85], [-2.295, 4.302, 19.849], [2.23, 7.999, 19.843], [-1.036, 7.382, 19.85], [-4.303, 6.766, 19.852], [0.222, 10.462, 19.845], [-3.047, 9.848, 19.848], [-6.315, 9.237, 19.85], [-1.79, 12.938, 19.844], [-5.055, 12.317, 19.846], [-3.798, 15.401, 19.847], [-9.826, 10.47, 18.66], [-8.57, 13.554, 18.661], [-0.531, 3.682, 18.661], [-7.313, 16.637, 18.659], [0.724, 6.764, 18.66], [-2.542, 6.15, 18.661], [1.982, 9.852, 18.658], [-1.284, 9.234, 18.66], [-4.551, 8.618, 18.662], [-0.027, 12.319, 18.659], [-3.295, 11.7, 18.659], [-6.562, 11.085, 18.661], [-5.806, 5.534, 18.658], [-5.303, 14.171, 18.658], [-7.816, 8.001, 18.66], [-0.027, -0.021, 17.466], [-10.074, 12.32, 17.469], [-2.036, 2.447, 17.467], [-8.821, 15.404, 17.467], [-0.781, 5.532, 17.468], [-4.047, 4.916, 17.467], [0.476, 8.616, 17.466], [-2.789, 8.0, 17.469], [-6.055, 7.384, 17.468], [-1.535, 11.084, 17.466], [-4.801, 10.468, 17.468], [-8.066, 9.853, 17.468], [-3.544, 13.554, 17.466], [-6.81, 12.936, 17.468], [-5.554, 16.021, 17.466], [-9.546, 8.639, 15.846], [-8.29, 11.724, 15.846], [-0.251, 1.851, 15.846], [-7.034, 14.809, 15.846], [1.005, 4.936, 15.846], [-2.261, 4.319, 15.846], [2.261, 8.022, 15.846], [-1.005, 7.405, 15.846], [-4.271, 6.788, 15.846], [0.251, 10.49, 15.846], [-3.015, 9.873, 15.846], [-6.28, 9.256, 15.846], [-1.758, 12.958, 15.846], [-5.024, 12.341, 15.846], [-3.768, 15.426, 15.846], [0.0, 0.0, 12.827], [-10.049, 12.341, 12.827], [-2.01, 2.468, 12.827], [-8.793, 15.426, 12.827], [-0.754, 5.553, 12.827], [-4.02, 4.936, 12.827], [0.502, 8.639, 12.827], [-2.763, 8.022, 12.827], [-6.029, 7.405, 12.827], [-1.507, 11.107, 12.827], [-4.773, 10.49, 12.827], [-8.039, 9.873, 12.827], [-3.517, 13.575, 12.827], [-6.783, 12.958, 12.827], [-5.527, 16.043, 12.827], [-9.546, 8.639, 11.203], [-8.29, 11.724, 11.203], [-0.251, 1.851, 11.203], [-7.034, 14.809, 11.203], [1.005, 4.936, 11.203], [-2.261, 4.319, 11.203], [2.261, 8.022, 11.203], [-1.005, 7.405, 11.203], [-4.271, 6.788, 11.203], [0.251, 10.49, 11.203], [-3.015, 9.873, 11.203], [-6.28, 9.256, 11.203], [-1.758, 12.958, 11.203], [-5.024, 12.341, 11.203], [-3.768, 15.426, 11.203], [-9.798, 10.49, 10.011], [-8.542, 13.575, 10.011], [-0.502, 3.702, 10.011], [-7.285, 16.66, 10.011], [0.754, 6.788, 10.011], [-2.512, 6.17, 10.011], [2.01, 9.873, 10.011], [-1.256, 9.256, 10.011], [-4.522, 8.639, 10.011], [0.0, 12.341, 10.011], [-3.266, 11.724, 10.011], [-6.532, 11.107, 10.011], [-5.778, 5.553, 10.011], [-5.276, 14.192, 10.011], [-7.788, 8.022, 10.011], [0.0, 0.0, 8.821], [-10.049, 12.341, 8.821], [-2.01, 2.468, 8.821], [-8.793, 15.426, 8.821], [-0.754, 5.553, 8.821], [-4.02, 4.936, 8.821], [0.502, 8.639, 8.821], [-2.763, 8.022, 8.821], [-6.029, 7.405, 8.821], [-1.507, 11.107, 8.821], [-4.773, 10.49, 8.821], [-8.039, 9.873, 8.821], [-3.517, 13.575, 8.821], [-6.783, 12.958, 8.821], [-5.527, 16.043, 8.821], [-9.546, 8.639, 7.196], [-8.29, 11.724, 7.196], [-0.251, 1.851, 7.196], [-7.034, 14.809, 7.196], [1.005, 4.936, 7.196], [-2.261, 4.319, 7.196], [2.261, 8.022, 7.196], [-1.005, 7.405, 7.196], [-4.271, 6.788, 7.196], [0.251, 10.49, 7.196], [-3.015, 9.873, 7.196], [-6.28, 9.256, 7.196], [-1.758, 12.958, 7.196], [-5.024, 12.341, 7.196], [-3.768, 15.426, 7.196]]}}], "notes_on_the_results": {"notes": ["in the slab's own method the sheet's valence edge lies at +0.06 eV from the Fermi level, so with 0.1 eV of smearing holes enter that band and hold the Fermi level there; the hole barrier uses HSE06's edge with its spin–orbit shift, which lies at −0.13 eV from that one"]}, "run_times": ["starting structure from the learned potential PET-MAD (182 atoms): 102 s on 16 vCPUs (AMD EPYC).", "r²SCAN+rVV10 relaxation in our DFT code (182 atoms): 648 s on 60 vCPUs (AMD EPYC).", "r²SCAN+rVV10 single point in our DFT code (182 atoms): 295 s on 60 vCPUs (AMD EPYC).", "r²SCAN+rVV10 single points on the whole and its two parts in our DFT code (182 atoms): 360 s on 60 vCPUs (AMD EPYC)."]}